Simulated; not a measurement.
{"series": "Cu adatoms on Cu(111), with a quarter monolayer of an adsorbate", "what_changes": "the adsorbate", "about": "These values are gathered from the members' own records, and the series may have further members that aren't given here. A pair of members is compared in the methods that have both. The methods disagree on it if two put it in opposite orders, each by more than any stated margin, and it's otherwise too close to tell if one is within that margin. Signs are counted likewise. A percentage is null where the mean size is within the margin. Agreement between methods doesn't show that they're right.", "quantities": [{"quantity": "barrier for hopping, in the easiest direction, in eV", "methods_and_checks": [{"for": ["none"], "about": "Plane-wave PAW in the DFT code. Sites and paths were searched on a learned potential that was corrected to each member's first method, and were converged in every semilocal one, while any hybrid's values are single points. A barrier for hopping is the highest saddle on the lowest route that was found from the adatom's lowest site to a copy of it, less that site's energy. On flat faces, mostly of metals, r²SCAN+rVV10's barriers have a median error of 26% against 87 measurements, which misses our mark of 20%."}, {"for": ["N", "O", "S", "Cl", "I"], "about": "Plane-wave PAW in the DFT code. Sites and paths were searched on a learned potential that was corrected to each member's first method, and were converged in every semilocal one, while any hybrid's values are single points. A barrier for hopping is the highest saddle on the lowest route that was found from the adatom's lowest site to a copy of it, less that site's energy. On flat faces, mostly of metals, r²SCAN+rVV10's barriers have a median error of 26% against 87 measurements, which misses our mark of 20%. No strained, capped, alloyed or partly covered metal was among them."}], "members": [{"member": "none", "r²SCAN+rVV10": 0.058, "PBEsol": 0.059, "RPBE": 0.052}, {"member": "N", "r²SCAN+rVV10": 0.89, "PBEsol": 0.915, "RPBE": 0.704}, {"member": "O", "r²SCAN+rVV10": 0.994, "PBEsol": 0.941, "RPBE": 0.787}, {"member": "S", "r²SCAN+rVV10": 0.497, "PBEsol": 0.525, "RPBE": 0.553}, {"member": "Cl", "note": "In r²SCAN+rVV10, PBEsol and RPBE its slab has a lower, reconstructed top layer, from which any adsorption energy counts.", "r²SCAN+rVV10": 0.254, "PBEsol": 0.253, "RPBE": 0.38}, {"member": "I", "note": "In r²SCAN+rVV10 and PBEsol its slab has a lower, reconstructed top layer, from which any adsorption energy counts.", "r²SCAN+rVV10": 0.135, "PBEsol": 0.161, "RPBE": 0.121}], "agreement": {"margin": 0.02, "all methods": {"on_each_member's_sign": {"agree": 6, "disagree": 0}, "on_each_pair's_order": {"agree": 15, "disagree": 0}}, "PBEsol against r²SCAN+rVV10": {"on_each_member's_sign": {"agree": 6, "disagree": 0}, "on_each_pair's_order": {"agree": 15, "disagree": 0}, "mean_difference": 0.00433, "mean_absolute_difference_as_percent_of_the_mean_size": 4.7, "mean_absolute_difference_in_changes_between_members_as_percent_of_their_mean_size": 7.1}, "RPBE against r²SCAN+rVV10": {"on_each_member's_sign": {"agree": 6, "disagree": 0}, "on_each_pair's_order": {"agree": 15, "disagree": 0}, "mean_difference": -0.0385, "mean_absolute_difference_as_percent_of_the_mean_size": 21.0, "mean_absolute_difference_in_changes_between_members_as_percent_of_their_mean_size": 33.4}}}, {"quantity": "adsorption energy, in eV", "methods_and_checks": ["Plane-wave PAW in the DFT code. Sites and paths were searched on a learned potential that was corrected to each member's first method, and were converged in every semilocal one, while any hybrid's values are single points. An adsorption energy is from the clean slab and the free atom, and is negative where the atom binds. Against 26 measured adsorption energies of metal atoms, nearly all on metals, r²SCAN+rVV10's median error is 26% (0.53 eV; always guessing the measured median gives 15%), and it binds too strongly in 21. That misses our mark of 10%."], "members": [{"member": "none", "r²SCAN+rVV10": -3.188, "PBEsol": -3.116, "RPBE": -2.338}, {"member": "N", "r²SCAN+rVV10": -4.189, "PBEsol": -4.099, "RPBE": -3.049}, {"member": "O", "r²SCAN+rVV10": -3.684, "PBEsol": -3.517, "RPBE": -2.565}, {"member": "S", "r²SCAN+rVV10": -3.966, "PBEsol": -3.876, "RPBE": -2.891}, {"member": "Cl", "note": "In r²SCAN+rVV10, PBEsol and RPBE its slab has a lower, reconstructed top layer, from which any adsorption energy counts.", "r²SCAN+rVV10": -3.499, "PBEsol": -3.419, "RPBE": -2.745}, {"member": "I", "note": "In r²SCAN+rVV10 and PBEsol its slab has a lower, reconstructed top layer, from which any adsorption energy counts.", "r²SCAN+rVV10": -3.57, "PBEsol": -3.552, "RPBE": -2.619}], "agreement": {"margin": 0.02, "all methods": {"on_each_member's_sign": {"agree": 6, "disagree": 0}, "on_each_pair's_order": {"agree": 12, "disagree": 3}}, "PBEsol against r²SCAN+rVV10": {"on_each_member's_sign": {"agree": 6, "disagree": 0}, "on_each_pair's_order": {"agree": 14, "disagree": 1}, "mean_difference": 0.0862, "mean_absolute_difference_as_percent_of_the_mean_size": 2.3, "mean_absolute_difference_in_changes_between_members_as_percent_of_their_mean_size": 12.4}, "RPBE against r²SCAN+rVV10": {"on_each_member's_sign": {"agree": 6, "disagree": 0}, "on_each_pair's_order": {"agree": 12, "disagree": 3}, "mean_difference": 0.982, "mean_absolute_difference_as_percent_of_the_mean_size": 26.7, "mean_absolute_difference_in_changes_between_members_as_percent_of_their_mean_size": 43.9}}}]}